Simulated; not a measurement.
{"formula": "BaAuSn4", "space_group": "Cmcm", "property": "relaxed structure and formation energy", "method": {"name": "r²SCAN", "program": "dft", "known_error": "On alloys and other crystals with few anions or none in our tests, it missed measured formation enthalpies by 0.05 eV per atom and volumes by 1.5% on average. Its competing phases and elements may have used any of our builds. Put on one zero, their energies agreed within 0.13 meV per atom in nine of ten, but about one magnetic run in fifty ended in another state."}, "notes": ["A learned potential took the relaxation's first steps, and DFT finished it. No distortion of lower symmetry was looked for, except any that an order of spins or orbitals brings, so the crystal may be unstable against one.", "The values with spin–orbit coupling rest on a further run, with no atom moved. All the others leave it out.", "The hull is built from a list of measured and predicted phases of these elements, in the same method. Most of those were relaxed by a learned potential and then loosely by DFT, which in a few left the potential's cell as it was.", "In our tests the cohesive energies of 22 transition metals missed by 0.4 eV per atom on average, and a compound carries its elements' errors in proportion.", "The states at the Fermi level are averaged over about 0.1 eV.", "A label such as Sn1 counts that element's sites, in the structure's order.", "The formation energy is relative to bcc Ba, fcc Au and grey Sn.", "Our list of phases has no other structure of this formula, so none was compared.", "r²SCAN puts grey tin, the reference for Sn, about 0.1 eV per atom too far below white tin, the metal (against the real difference in Mehl et al., arXiv:2010.07168). So a metal's formation energy can be about 0.1 eV too high for each Sn atom, as our fit to measured intermetallics also finds, with a wide scatter. That changes its energy above the hull only where elemental Sn is a competing phase."], "caution": "Some of these results are doubtful; see the notes after them.", "structure": {"cell": {"a": 4.569, "b": 21.995, "c": 6.904}, "sites": [["Ba", "4c", 0, 0.392, 0.25], ["Au", "4c", 0, 0.6918, 0.25], ["Sn", "4a", 0, 0, 0], ["Sn", "4c", 0, 0.564, 0.25], ["Sn", "8f", 0, 0.1983, 0.0123]], "relaxed_in": "r²SCAN", "before_relaxation": {"source": "a calculated one from the Alexandria database", "space_group": "Cmcm", "cell": {"a": 4.836, "b": 18.889, "c": 7.538}, "sites": [["Ba", "4c", 0, 0.3821, 0.25], ["Au", "4c", 0, 0.7195, 0.25], ["Sn", "4a", 0, 0, 0], ["Sn", "4c", 0, 0.5675, 0.25], ["Sn", "8f", 0, 0.1831, 0.0475]]}}, "values": {"formation_energy_eV_per_atom": -0.338, "energy_above_hull_meV_per_atom": 128, "cohesive_energy_eV_per_atom": 3.42, "band_gap_eV": 0.0, "states_at_fermi_level_per_eV_per_atom": 0.47, "unenhanced_sommerfeld_coefficient_mJ_per_K2_per_mol_of_atoms": 1.11, "density_g_per_cm3": 7.75, "volume_Å3_per_atom": 28.91, "magnetic_order": "none", "formation_energy_with_spin_orbit_eV_per_atom": -0.344, "band_gap_with_spin_orbit_eV": 0.0, "states_at_fermi_level_with_spin_orbit_per_eV_per_atom": 0.47, "dimensions_of_bonding": 3, "is_polar": false, "nearest_neighbours_Å": {"Au–Sn": 2.81, "Sn–Sn": 3.19, "Ba–Sn": 3.53}, "neighbours": {"Ba": "11 Sn at 3.53 to 3.78 Å", "Au": "7 Sn (1 at 2.81, 4 at 2.82 and 2 at 3.02 Å)", "Sn1": "6 Sn (4 at 3.19 and 2 at 3.45 Å) and 4 Ba at 3.72 Å", "Sn2": "1 Au at 2.81 Å, 4 Sn at 3.19 Å and 3 Ba (2 at 3.59 and 1 at 3.78 Å)", "Sn3": "3 Au (2 at 2.82 and 1 at 3.02 Å), 4 Sn (2 at 3.23, 1 at 3.28 and 1 at 3.62 Å) and 2 Ba at 3.53 Å"}, "shortest_distances_of_other_pairs_Å": {"Ba–Au": 3.91}, "lowest_mixture_of_other_formulas": [{"formula": "BaAuSn3", "space_group": "I4mm", "share_of_atoms": 0.833, "formation_energy_eV_per_atom": -0.558, "structure_is_from": "the Materials Project"}, {"formula": "Sn", "share_of_atoms": 0.167}], "energy_above_that_mixture_meV_per_atom": 128}, "notes_on_the_results": {"notes": ["The crystal's relaxation moved far from the starting structure.", "No lower state came from starting with parallel or opposed spins."]}, "run_times": {"relaxation_and_ground_state": ["The learned potential PET-MAD, first guess at the structure, which DFT may not use (12 atoms): 12 s on 4 vCPUs (AMD EPYC).", "r²SCAN single point, 3 runs (12 atoms): from 28 s (135 k-points, light settings) to 36 s (144 k-points, light settings) on 4 vCPUs (Intel Xeon), summing to 96 s.", "r²SCAN single point, 8 runs: from 12 s (12 atoms, 135 k-points, spin-polarised, light settings) to 67 s (24 atoms, 72 k-points, spin-polarised, light settings) on 16 vCPUs (Intel Xeon), summing to 4.6 min.", "r²SCAN relaxation, 2 runs (12 atoms): 32 s (120 k-points, 5 steps) and 50 s (144 k-points, 10 steps) on 16 vCPUs (Intel Xeon).", "r²SCAN single point with band energies (12 atoms, 162 k-points, bands at 150 k-points): 31 s on 16 vCPUs (Intel Xeon).", "r²SCAN single point with density of states (12 atoms, 100 k-points, 800-point k-mesh for the density of states): 28 s on 16 vCPUs (Intel Xeon).", "r²SCAN+SOC single point with density of states (12 atoms, 100 k-points, 800-point k-mesh for the density of states): 64 s on 16 vCPUs (Intel Xeon).", "Together these used 2.3 vCPU-hours."]}}